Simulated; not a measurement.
{"formula": "Ba2AmOsO6", "space_group": "Fm-3m", "property": "magnetic ground state among collinear orders", "method": {"name": "r²SCAN", "program": "dft", "known_error": "On compounds of Ce, Yb and the actinides in our tests, it told rightly whether a magnet has a net moment or is an antiferromagnet in 29 of 41, and gave moments to 30 of 43 that have no magnetic order."}, "notes": ["The moments are spins alone, and a site's is that within a sphere whose radius is about 0.4 of its atom's shortest bond. That holds only a third to three quarters of a 4d or 5d ion's spin.", "The values with spin–orbit coupling rest on a further run, with no atom moved and the spins started along c. All the others leave it out.", "The polarisation is averaged over about 0.1 eV.", "Nearly all the compounds of Am from which the hull is built are copies of like elements' compounds, so a missing competing phase is likelier than usual.", "A partly filled 5f shell has several states in r²SCAN, and a calculation can end in one that is up to 0.1 eV per atom above the lowest, with another gap and another ranking of the magnetic orders. In our tests against measurement, r²SCAN bound trivalent americium too weakly, by about 0.8 eV for each Am atom, and tetravalent by 0.4. So it can make americium divalent where it really isn't.", "The moments on americium are the spins alone, without the orbital moment. In trivalent americium, the usual kind, the orbital moment cancels the spin, so americium may really have no moment.", "Without a U, r²SCAN can turn an insulating oxide or halide with moments into a metal.", "The magnetic orders were compared without spin–orbit coupling, which is strong on Os, and can change which is lowest.", "r²SCAN can give a metal moments that are too large, or that the real one lacks, and can choose the wrong order."], "caution": "Some of these results are doubtful; see the notes after them.", "structure": {"cell": {"a": 8.467}, "sites": [["Ba", "8c", 0.25, 0.25, 0.25], ["Am", "4a", 0, 0, 0], ["Os", "4b", 0.5, 0.5, 0.5], ["O", "24e", 0.267, 0, 0]], "relaxed_in": "r²SCAN", "starting_structure": "a guess, made by putting other elements into another crystal's structure, with its cell estimated from like compounds, by learned potentials and a fit to DFT's volumes"}, "values": {"magnetic_order": "ferrimagnetic", "kind_of_order_is_decided_in_this_method": true, "net_moment_μB_per_formula_unit": 3.0, "magnetisation_T": 0.23, "site_moments_μB": {"Am": 5.04, "Os": -1.25, "O": -0.11}, "spin_polarisation_at_fermi_level_percent": 100, "whole_band_gap_of_the_insulating_spin_eV": 2.68, "with_spin_orbit": {"sizes_of_spin_moments_μB": {"Am": 4.8, "Os": 1.17}, "net_spin_moment_μB_per_formula_unit": 2.93}, "without_it_on_the_same_k_points": {"sizes_of_spin_moments_μB": {"Am": 5.03, "Os": 1.25}, "net_spin_moment_μB_per_formula_unit": 3.0}, "list_of_orders": [{"order": "spins opposed in all of the Am–Os pairs at 4.19 Å and half at 4.26 Å", "energy_meV_per_magnetic_atom": -47}, {"order": "the ground state's order (spins opposed in all of the Am–Os pairs at 4.19 Å and all at 4.26 Å)", "energy_meV_per_magnetic_atom": 0}, {"order": "spins opposed in none of the Am–Os pairs at 4.19 Å and all at 4.26 Å", "energy_meV_per_magnetic_atom": 5.4}, {"order": "spins opposed in none of the Am–Os pairs at 4.19 Å and half at 4.26 Å", "energy_meV_per_magnetic_atom": 56}]}, "ground_state": {"method": "r²SCAN", "program": "dft", "energy_above_hull_meV_per_atom": 0}, "notes_on_the_results": {"notes": ["By their coarse meshes of k-points, the list's energies can be several meV off.", "Spins are opposed in all of the Am–Os pairs at 4.23 Å and in none of the Am–Am pairs at 5.99 Å. The pairs that O bridges at over 140° are Am–O–Os at 4.23 Å (180°), all opposed.", "This is the lowest state found from 20 collinear starts. The list's distances and energies, per Am or Os atom, are from rougher runs with fewer k-points, on one structure close to the final one. With the two compared states relaxed and with the full k-points, none of them lies lower. Some spins of a parallel start turned over by themselves, so there is no relaxed parallel state to compare with. The list leaves out further states, from +94 up.", "The state that parallel spins led to gains 74 meV per Am or Os atom on leaving the crystal's symmetry, under which the electrons share a degenerate level's orbitals equally. That comes from filling some of those orbitals rather than others, together with the distortion, and mostly from the filling if the atoms hardly move.", "A distortion to a lower symmetry strains the crystal by up to 1.1% and shifts atoms by up to 0.02 Å, which is averaged out in the structure that is given. Before that averaging, Am has 6 O (2 at 2.22 and 4 at 2.28 Å).", "It is a half-metal, with its gap in the minority spin. r²SCAN puts the filled 5f levels of americium too high and the empty ones too low, which can close a gap, and then makes its magnetic order and spin polarisation unreliable.", "Spin–orbit coupling takes the ground state's density of states at the Fermi level from 0.08 to 0.12 per eV per atom."]}}